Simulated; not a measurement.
{"formula": "Sc6SnSe5", "space_group": "C2/m", "property": "Mössbauer parameters", "of": {"nucleus": "119Sn"}, "method": {"name": "r²SCAN", "program": "dft", "known_error": "In our tests its isomer shifts missed 27 measured ones by 0.12 mm/s on average, and its splittings were typically a quarter off, and too large for tin(II)."}, "notes": ["The parameters are for atoms at rest. Velocities are for the γ ray of 23.87 keV. The splitting has the sign of eQVzz, for the excited level's tabulated quadrupole moment Q of −132 mb (Stone, IAEA, INDC(NDS)-0833, 2021).", "The isomer shift is against CaSnO₃ or SnO₂, from the density at the nucleus by a straight line that is fitted to the measured shifts of 27 sites. How well it ranks similar crystals hasn't been tested.", "Spin–orbit coupling is left out, which can move the gradients at and beside Sn. In our tests it moved some heavy elements' by next to nothing, and Bi's in Bi₂Se₃ by over half."], "caution": "Some of these results are doubtful; see the notes after them.", "structure": {"cell": {"a": 6.782, "b": 11.744, "c": 6.785, "beta": 109.39}, "sites": [["Sc", "4i", 0.2549, 0, 0.7479], ["Sc", "8j", 0.2461, 0.3307, 0.7458], ["Sn", "2a", 0, 0, 0], ["Se", "2d", 0, 0.5, 0.5], ["Se", "4g", 0, 0.333, 0], ["Se", "4h", 0, 0.1654, 0.5]], "relaxed_in": "r²SCAN", "starting_structure": "a calculated one from the Alexandria database"}, "values": {"sites": {"Sn": {"isomer_shift_mm_per_s": 1.9, "quadrupole_splitting_mm_per_s": 0.03}}}, "ground_state": {"method": "r²SCAN", "program": "dft", "energy_above_hull_meV_per_atom": 47, "magnetic_order": "none"}, "notes_on_the_results": {"notes": ["At Sn, a coarser mesh of k-points changes the quadrupole splitting by 0.01 mm/s.", "So its gradient, in 10²¹ V/m², isn't given as a value: Vzz = −0.36 at 19° to its shortest bond (to Sc) and η = 0.10.", "By Löwdin's projections, Sn's valence shell holds 1.44 s and 3.54 p electrons, of which the p orbital along the axis of Vzz holds 1.18 electrons, and the two across it 1.18 each on average. These counts move charge from anions to cations, so they compare only between sites with like neighbours, and to about 0.03 electron. In our tests an imbalance of under 0.2 electron followed the gradient poorly. In a few test crystals an s electron was worth about +3.6 mm/s of shift, and a p electron −0.4."]}, "run_times": {"this_property": ["r²SCAN single point with electric field gradients, 2 runs (12 atoms): 17 s (360 k-points) and 26 s (720 k-points) on 16 vCPUs.", "r²SCAN single point (12 atoms, 360 k-points): 19 s on 16 vCPUs (AMD EPYC).", "Together these used 17 vCPU-minutes."]}}